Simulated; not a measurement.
{"property": "core-level binding energies and their shifts (XPS)", "surface": "hydroxylated monoclinic HfO₂(001), with 7.6 bridging OH per nm²", "species": "What this step leaves on the surface.", "step": "First ligand exchange, on hydroxylated monoclinic HfO₂(001), with 7.6 bridging OH per nm²: ZnEt₂ binds at O–H and loses Et as C₂H₆", "equation": "O–H* + ZnEt₂ → O–ZnEt* + C₂H₆", "notation": "A star marks what is bound to the surface. Et is ethyl.", "molecules": ["ZnEt₂, diethylzinc (DEZ)", "C₂H₆, ethane"], "structure_from": "r²SCAN+rVV10 in our DFT code relaxed it, after a search with a learned potential. In that functional the step's energy is -2.12 eV, where a negative one is downhill. That doesn't show that the step occurs, and the product may have lower forms.", "series": ["Core levels after a step on several surfaces: ZnEt₂ binds at X–H and loses Et as C₂H₆, changing the surface", "Core levels after a step on hydroxylated monoclinic HfO₂(001), with 7.6 bridging OH per nm²: ZnEt₂ loses one Et after another, the first as it arrives from the gas, changing the number of ligands already lost"], "slab": "The slab was cut from the bulk crystal, with 4 trilayers, of which the lowest is held. Water was split on it, at places that were sought with the learned potential PET-MAD and ranked in r²SCAN+rVV10. Its back has the same ending, which is held too. Here its cell has 72 O, 32 Hf, 20 H, Zn and 2 C in all, on 1.06 nm², which makes 0.95 of the added species per nm².", "definition": "A binding energy is the energy that takes one electron out of that atom's core shell, with the other electrons relaxed and the nuclei held, as in the main line of an X-ray photoelectron spectrum (XPS). It counts from the clean face's vacuum level, with the substrate's own lines held where they are on the clean face, as spectra are aligned in practice. A measured spectrum counts from the sample's Fermi level, and so lies several eV lower, so it's the distances between the lines here, the substrate's included, that compare with one. A shift is this line less the other, so that a positive one is a higher binding energy. Its initial-state part is the change in the depth of the shell's Kohn–Sham level without a hole, and its final-state part is the rest, which is negative where the hole is better screened. Satellites, multiplets and vibrations are left out.", "method": "Plane-wave PAW DFT in VASP 6.6.1, in r²SCAN, HSE06 and PBEsol, all on that one structure, with a cutoff of 450 eV, real-space projectors, Gaussian smearing of 0.05 eV, the Γ point, and the Coulomb kernel cut off across the vacuum. The PAW files are O, Hf_sv_GW, H, Zn and C. Each energy is the difference of two self-consistent total energies, with and without the hole (ΔSCF). The hole is spherical and has no spin, and the rest of the core is frozen. The runs have no spin. The electron leaves the slab. Our own classical correction turns the thin slab, with a hole in every cell, into a thick solid with one hole. It treats the hole as a charge in a layered dielectric (after Komsa and Pasquarello, Phys. Rev. Lett. 110, 095505, 2013), whose permittivity is the slab's own answer to a field in r²SCAN. With a hole the bands' fillings are held, with few or no empty bands, so VASP's warnings of too few bands and of their order are expected. The energy is minimised until a step gains under 3 meV, or for at most 16 steps (twice, if those still gain over 30), in PBEsol from the ground state's orbitals, and then in each other functional from the last one's. That aims at the state which grows out of the ground state, though where the hole pulls an empty level down, electrons can drift into it. Charges are Bader's, from critic2, and count the hole's own. They're only a rough guide to a shift, since a hole makes its atom's basin swell, and the border between two atoms of one element moves easily. So a species' gain of Bader electrons overstates what the hole draws from the slab, most of all where its atom is bonded to the surface. A bond here is a distance within about 0.4 Å of the sum of two covalent radii.", "scale": "The calculation gives only differences, so each functional is made to match one measured line of each element, which no shift depends on: Zn 2p3/2 at 1021.8 eV from the Fermi level in zinc (as given by the X-Ray Data Booklet), with HSE06 made to match r²SCAN on ZnMe2 gas instead; C 1s at 290.84 eV in CH4 gas (as given by Wang and Chong, 2025); O 1s at 539.9 eV in H2O gas (as given by Ozaki et al., 2016); Hf 4f7/2 at 14.2 eV from the Fermi level in hafnium (as given by the X-Ray Data Booklet), with HSE06 made to match r²SCAN on HfCl4 gas instead. ", "known_errors": "Our lab check was on OH, water and small molecules on oxides, half of them on TiO₂. r²SCAN missed 14 measured shifts between two lines of one element in one sample by 0.30 eV on average, or 11% of their mean size (HSE06 by 0.31 eV and PBEsol by 0.29 eV), and by 1.1 at most, and had the right sign in 14 of the 14 of 0.2 eV or more. It missed 4 distances between lines of unlike elements by 0.34 eV on average, or 0.16% (HSE06 by 0.26 eV and PBEsol by 0.53 eV), and by 0.5 at most. That met our own marks. It had no case like this one, with such a species on this sort of substrate, so these values' errors may be larger. The scale of Zn and Hf is set in a metallic crystal, and carries over to other materials less well. On such scales r²SCAN's binding energies of gases were off from measurements by -0.1 to +0.1 eV for Sn, -1.2 to -0.3 eV for Ti, -1.1 to -0.3 eV for Cr, +0.3 to +0.4 eV for Fe and +0.2 to +0.9 eV for Co (at most 0.3%), and no other element was tested. A distance between such a line and another element's has that error too, and shifts between like compounds should be surer. On the molecules by which we chose the PAW files, r²SCAN's shifts differed on average from those of all-electron PySCF, whose whole core relaxes, by 0.14 eV for Zn (6%; 3 molecules; 0.29 eV in the final-state part alone), 0.05 eV for C (1%; 10 molecules; 0.03 eV in the final-state part alone), 0.03 eV for O (2%; 8 molecules; 0.05 eV in the final-state part alone) and 0.04 eV for Hf (2%; 3 molecules; 0.25 eV in the final-state part alone). In tests on a few insulators and semiconductors, a line moved by 0.03 eV on average and 0.16 at most with the holes twice as far apart, at the same coverage (21 holes, in PBEsol); by 0.03 eV on average and 0.10 at most with a thicker slab (9 holes, in PBEsol); by 0.01 eV on average and 0.08 at most with a finer k-mesh (15 holes, in PBEsol); by 0.03 eV on average and 0.13 at most with a cutoff of 600 eV and exact projectors (9 holes, in r²SCAN). Between our thin slabs of one compound, the distance of the substrate's own lines from each other varies by up to about 0.4 eV (0.7 in SrTiO₃). No shift of a surface species from a free molecule was checked against measurements, and such a one also has the error of the face's vacuum level. The lines are for this coverage, and include the field of the species in the other cells. In three PBEsol tests outside metals, a quarter of the coverage moved a line by 0.14 to 0.37 eV, or 14 to 27% of the species' change to the vacuum level. A line also depends on its structure: bonds 0.02 Å shorter moved one molecule's Hf 4f by 0.22 eV.", "substrate": {"about": "Its own lines are of a hole on one atom near the clean slab's middle, which is only 5 Å under its outermost atoms, moved by their initial-state shifts to the mean of that element's atoms there.", "binding_energy_eV": {"Hf 4f7/2": {"r²SCAN": 21.39, "HSE06": 21.39, "PBEsol": 21.0}, "O 1s": {"r²SCAN": 535.3, "HSE06": 535.31, "PBEsol": 535.4}}, "standard_deviation_of_those_atoms'_levels_in_r²SCAN_eV": {"Hf": 0.03, "O": 0.16}, "electronic_permittivity_in_the_slab's_middle_in_r²SCAN": 4.3, "change_of_the_vacuum_level_from_the_clean_face's_in_r²SCAN_eV": 0.05}, "lines": [{"line": "Zn 2p3/2", "atom": "Zn1", "which_is": "Zn in C2H5Zn, bonded to C, and to 3 O of the surface", "atoms_like_it_with_itself": 1, "bond_lengths_ang": {"C": [1.95], "surface O": [2.01, 2.06, 2.08]}, "height_over_the_clean_face's_outermost_heavy_atom_ang": 0.9, "binding_energy_eV": {"r²SCAN": 1026.36, "HSE06": 1026.41, "PBEsol": 1026.28}, "shifts": [{"from": "free ZnEt2's Zn bonded to 2 C", "eV": {"r²SCAN": -2.06, "HSE06": -2.0, "PBEsol": -2.08}, "initial-state_part_in_r²SCAN_eV": -1.07, "final-state_part_in_r²SCAN_eV": -0.99}], "in_r²SCAN": {"bader_charge_without_and_with_the_hole_e": [1.04, 1.62], "species'_gain_of_bader_electrons_with_the_hole": 0.23, "correction_for_the_hole's_images_already_included_eV": 3.31}}, {"line": "C 1s", "atom": "C2", "which_is": "C in C2H5Zn, bonded to 2 H, C and Zn", "atoms_like_it_with_itself": 1, "bond_lengths_ang": {"H": [1.09, 1.1], "C": [1.53], "Zn": [1.95]}, "height_over_the_clean_face's_outermost_heavy_atom_ang": 2.5, "binding_energy_eV": {"r²SCAN": 288.43, "HSE06": 288.43, "PBEsol": 288.56}, "shifts": [{"from": "free ZnEt2's C bonded to 2 H, C and Zn", "eV": {"r²SCAN": -1.03, "HSE06": -1.04, "PBEsol": -1.06}, "initial-state_part_in_r²SCAN_eV": 0.0, "final-state_part_in_r²SCAN_eV": -1.03}], "in_r²SCAN": {"bader_charge_without_and_with_the_hole_e": [-0.28, -1.14], "species'_gain_of_bader_electrons_with_the_hole": 0.17, "correction_for_the_hole's_images_already_included_eV": 3.59}}, {"line": "C 1s", "atom": "C3", "which_is": "C in C2H5Zn, bonded to 3 H and C", "atoms_like_it_with_itself": 1, "bond_lengths_ang": {"H": [1.09, 1.09, 1.1], "C": [1.53]}, "height_over_the_clean_face's_outermost_heavy_atom_ang": 2.5, "binding_energy_eV": {"r²SCAN": 289.36, "HSE06": 289.37, "PBEsol": 289.35}, "shifts": [{"from": "free ZnEt2's C bonded to 3 H and C", "eV": {"r²SCAN": -1.01, "HSE06": -1.0, "PBEsol": -1.06}, "initial-state_part_in_r²SCAN_eV": 0.05, "final-state_part_in_r²SCAN_eV": -1.06}], "in_r²SCAN": {"bader_charge_without_and_with_the_hole_e": [0.06, -1.06], "species'_gain_of_bader_electrons_with_the_hole": 0.11, "correction_for_the_hole's_images_already_included_eV": 3.61}}, {"line": "O 1s", "atom": "O4", "which_is": "surface O bonded to H and 2 Hf, and to Zn of the species", "atoms_like_it_with_itself": 1, "bond_lengths_ang": {"H": [0.96], "Hf": [2.18, 2.35], "species Zn": [2.08]}, "height_over_the_clean_face's_outermost_heavy_atom_ang": 0.2, "binding_energy_eV": {"r²SCAN": 536.97, "HSE06": 536.98, "PBEsol": 536.97}, "shifts": [{"from": "the substrate's own line", "eV": {"r²SCAN": 1.67, "HSE06": 1.66, "PBEsol": 1.56}, "initial-state_part_in_r²SCAN_eV": 0.68, "final-state_part_in_r²SCAN_eV": 0.99}], "in_r²SCAN": {"bader_charge_without_and_with_the_hole_e": [-1.33, -0.83], "correction_for_the_hole's_images_already_included_eV": 3.15}}, {"line": "O 1s", "atom": "O5", "which_is": "surface O bonded to 2 Hf, and to Zn of the species", "atoms_like_it_with_itself": 2, "bond_lengths_ang": {"Hf": [2.04, 2.07], "species Zn": [2.01]}, "height_over_the_clean_face's_outermost_heavy_atom_ang": -0.7, "binding_energy_eV": {"r²SCAN": 534.85, "HSE06": 534.83, "PBEsol": 534.97}, "shifts": [{"from": "the substrate's own line", "eV": {"r²SCAN": -0.45, "HSE06": -0.48, "PBEsol": -0.43}, "initial-state_part_in_r²SCAN_eV": -0.5, "final-state_part_in_r²SCAN_eV": 0.05}], "in_r²SCAN": {"bader_charge_without_and_with_the_hole_e": [-1.31, -0.8], "range_of_the_like_atoms'_initial-state_shifts_from_this_one_eV": [0.0, 0.19], "correction_for_the_hole's_images_already_included_eV": 3.07}}], "agreement_of_the_functionals": {"shifts_whose_sign_they_agree_on": 5, "shifts_whose_sign_they_disagree_on": 0, "their_mean_span": "0.07 eV, or 5% of the shifts' mean size"}, "clean_face's_top_atoms'_binding_energies_in_r²SCAN_eV": ["O bonded to H and 2 Hf, 0.0 Å deep: 536.45", "O bonded to 2 Hf, 0.3 Å deep: 534.67", "O bonded to 3 Hf, 1.7 Å deep: 535.20", "O bonded to 4 Hf, 2.8 Å deep: 535.68", "O bonded to H and 2 Hf, 0.7 Å deep: 536.60"], "structure": {"about": "In Å, with z along the outward normal. The atoms with lines are numbered, and the rest of the species and the slab's nearest atoms follow.", "cell_ang": [[10.179, 0.0, 0.0], [0.0, 10.368, 0.0], [0.0, 0.0, 25.0]], "atoms": ["Zn1 0.00 0.00 0.00", "C2 -0.88 0.70 1.59", "C3 -0.79 2.23 1.63", "O4 1.53 -1.21 -0.73", "O5 -0.90 -0.86 -1.58", "H -1.35 2.66 2.47", "H 0.24 2.57 1.72", "H -1.18 2.69 0.71", "H -1.93 0.38 1.58", "H -0.45 0.27 2.49", "H 2.01 -1.91 -0.28", "Hf 0.25 -2.37 -2.32", "O 1.11 1.33 -1.12", "Hf -2.63 0.17 -2.07", "Hf 2.44 0.22 -2.10", "H -3.03 3.20 -0.36", "O 1.09 -3.78 -1.15", "O 1.82 -1.26 -3.38", "H -3.02 -1.99 -0.39", "O -3.55 -1.34 -0.86", "O -0.87 4.39 -1.53", "O 4.21 -0.80 -1.53", "O -0.48 -1.69 -4.27", "O -1.40 1.75 -2.60", "O -1.42 -3.49 -2.66", "H 2.09 3.27 -0.39", "H -0.27 4.95 -1.00", "O -3.25 -1.26 -3.43", "O -3.53 3.84 -0.87", "O 1.54 3.90 -0.87", "Hf 0.33 2.78 -2.34", "H 4.85 -0.21 -1.07", "O -4.01 1.27 -1.16"]}, "run_times": ["the ground state of a slab in VASP, in PBEsol and then r²SCAN and then HSE06, with its answer to a field (127 atoms): 1,672 s on 16 vCPUs (Intel Xeon).", "a core hole of a slab in VASP, in PBEsol and then r²SCAN and then HSE06, 5 runs (127 atoms): 1,188 to 1,352 s each on 16 vCPUs (AMD EPYC, Intel Xeon)."]}